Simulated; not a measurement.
{"formula": "NdOs2B2", "space_group": "Fddd", "property": "plasma frequency and Fermi velocity", "method": {"name": "r²SCAN", "program": "Our DFT code and BoltzTraP2 26.3.1", "known_error": "In our tests on 28 metals, its plasma frequencies missed the measured ones by 13% in the median and were mostly too high, most of all in the magnets Fe and FeSn, at 1.7 and 2.6 times the measured."}, "notes": ["BoltzTraP2 interpolated the bands from 621 irreducible k-points. The sums over the Fermi surface are at 300 K, without spin–orbit coupling. The plasma frequency is Drude's, unscreened. All electrons are taken to have one mean free path λ, which isn't calculated. Correlations that make electrons heavier are left out.", "The remaining notes are on the crystal's structure and ground state.", "Nd is calculated as trivalent, with its 4f electrons held in the core, so their moment and levels are left out. Its PAW file is pslibrary's, regenerated with an added f projector that was set by agreement with VASP.", "The ground state's values with spin–orbit coupling are our DFT code's without it, plus the changes that VASP finds in r²SCAN, since our DFT code can't add it with our PAW files that hold 4f electrons in the core."], "structure": {"origin_choice": 2, "cell": {"a": 6.608, "b": 9.118, "c": 10.009}, "sites": [["Nd", "8a", 0.125, 0.125, 0.125], ["Os", "16g", 0.125, 0.125, 0.4882], ["B", "16f", 0.125, 0.4399, 0.125]], "relaxed_in": "r²SCAN", "starting_structure": "a calculated one from the Materials Project"}, "values": {"plasma_frequency_eV": 2.81, "rms_fermi_velocity_1e5_m_per_s": 3.64, "resistivity_times_mean_free_path_1e-16_ohm_m2": 25.1, "lowest_plasma_frequency_eV": 1.96, "highest_plasma_frequency_eV": 3.18, "resistivity_times_mean_free_path_along_best_axis_1e-16_ohm_m2": 20.9, "resistivity_times_mean_free_path_along_worst_axis_1e-16_ohm_m2": 42.5}, "ground_state": {"method": "r²SCAN", "program": "our DFT code", "energy_above_hull_meV_per_atom": 0, "magnetic_order_without_4f_moments": "none"}, "notes_on_the_results": {"notes": ["The plasma frequency is 3.18 eV along b, 3.12 along c and 1.96 along a, with a root mean square of 2.81. On their own k-mesh, these sums have 0.34 states per eV and atom at the Fermi level.", "The resistivity times λ is 20.9 × 10⁻¹⁶ Ω m² along c, 20.9 along b and 42.5 along a, with a harmonic mean of 25.1."]}, "run_times": {"this_property": ["Our DFT code, r²SCAN single point with band energies (10 atoms, 288 k-points, bands at 95 k-points): 18 s on 4 vCPUs (AMD EPYC).", "Our DFT code, r²SCAN single point with band energies, 4 runs (10 atoms, 288 k-points): from 10 s (bands at 320 k-points) to 19 s (bands at 621 k-points) on 16 vCPUs (AMD EPYC), summing to 51 s.", "BoltzTraP2, band interpolation and Boltzmann transport, 3 runs (10 atoms, 6 bands): from 4 s (254 irreducible k-points) to 5 s (95 irreducible k-points) on 4 vCPUs (Intel Xeon), summing to 13 s.", "Together these used 16 vCPU-minutes."]}}